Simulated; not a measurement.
{"formula": "K2Sn2S5", "space_group": "C2/c", "property": "the gap in a hybrid that is tuned to an exact condition in this crystal", "method": {"name": "an optimally tuned hybrid, starting from the crystal as relaxed in r²SCAN+rVV10", "program": "Our DFT code; Quantum ESPRESSO 7.5 and the patched development version 8.0dev_s227 for the tuning; Wannier90 4.0.3", "run_in": "an optimally tuned hybrid with spin–orbit coupling", "in_general": "It is a PBE-based variant of Wing et al.'s hybrid (arXiv:2012.03278). Exact exchange has a share 1/ε∞ at long range. At short range it is tuned until removing an electron from a valence Wannier function costs its level's depth. Elements beyond Ni bring spin–orbit coupling. On 16 simple solids' measured cells, ours missed measured gaps by 0.13 eV on average, 0.4 at worst, allowing for omitted zero-point motion. Quantum ESPRESSO gives the energies, Wannier90 the function, pydefect the images' term and our DFT code the bands. Our own scripts find the share and the function's level and spread, and take spin–orbit coupling and off-mesh edges from a simpler hybrid.", "caveats": ["With r²SCAN's permittivity in place of a hybrid's, this version's gaps lay 0.1 eV under the published method's on average in 16 solids, and 0.3 eV under at most."]}, "notes": ["The crystal as relaxed in r²SCAN+rVV10 was calculated, with no atom moved, in a hybrid based on PBE whose share of exact exchange changes smoothly with the distance between electrons, from one value to another, and is half-way at 1.3 Å. That distance, set by a range parameter of 0.2 per bohr, is held fixed. Quantum ESPRESSO and Wannier90 tuned the share, and our DFT code gave the bands."], "structure": {"cell": {"a": 11.04, "b": 7.705, "c": 11.628, "beta": 108.19}, "sites": [["K", "8f", 0.2219, 0.1653, 0.3177], ["Sn", "8f", 0.0934, 0.3419, 0.9416], ["S", "4e", 0, 0.8236, 0.25], ["S", "8f", 0.02, 0.3677, 0.1191], ["S", "8f", 0.1965, 0.0476, 0.0396]], "relaxed_in": "r²SCAN+rVV10", "starting_structure": "a calculated one from the Materials Project"}, "values": {"band_gap_by_the_optimally_tuned_hybrid_in_eV": 2.92, "excess_of_the_least_direct_gap_over_the_band_gap_by_the_optimally_tuned_hybrid_in_eV": 0.21, "tuned_share_of_exact_exchange_at_short_range_in_%": 27.8, "spread_of_the_Wannier_function_that_it's_tuned_on_in_Å²": 2.13}, "notes_on_the_results": {"notes": ["At long range the share is 19.5%, the inverse of the electronic permittivity, which by perturbation theory in r²SCAN is 5.12, the mean of the principal values 4.58, 5.11 and 5.66.", "The share at short range was tuned on a Wannier function of the topmost isolated valence bands (13 per formula unit). Of the functions nearest to S, which make up 98% of the levels near the valence top, it had the highest mean level in a first trial. Its centre is at S, and its spread is 2.13 Å².", "In exact theory, taking an electron out of the highest filled level costs just that level's depth. A solid's bands are too spread out to show whether a hybrid obeys this, so it is asked of the function. In a cell of 54 atoms, with 0.36 eV added for the hole's periodic images, taking the electron out cost 0.08 eV more than the depth at a share of 24%, and within 0.01 eV of the depth at a share of 28%. A straight line through those gives the tuned share, 27.8%. An error of a tenth in the images' term would move that by 1.7 points.", "Band gap in the tuned hybrid, with spin–orbit coupling: 2.92 eV, indirect, from the zone-boundary point k = (1, 0, 0) to Γ. The least direct gap is 3.13 eV, at Γ. Without the coupling the band gap is the same. The change that the coupling makes was found on a coarser k-mesh. Here k is in the reciprocal axes of the conventional cell."]}, "run_times": {"this_calculation": ["Our DFT code, r²SCAN DFPT permittivity and Born charges with their ground state (18 atoms, 36 k-points, 36-point k-mesh for the density and further k-points of its own for the field's response): 25 s on 16 vCPUs (AMD EPYC).", "pydefect, image-charge correction: 2 s on 4 vCPUs (AMD EPYC).", "Our DFT code, PBE-based global hybrid single point with band energies, 2 runs (18 atoms): 71 s (9 k-points, bands at 6 k-points) and 2.1 min (24 k-points, bands at 3 k-points) on 16 vCPUs (AMD EPYC).", "Our DFT code, range-separated hybrid single point, 2 runs (18 atoms): 24 s (9 k-points) and 1.9 min (24 k-points) on 16 vCPUs (AMD EPYC).", "Our DFT code, r²SCAN+SOC single point with band energies (18 atoms, 16 k-points, with a search for the band edges over many further k-points): 15 s on 16 vCPUs (AMD EPYC).", "Our DFT code, PBE-based global hybrid+SOC single point with band energies (18 atoms, 9 k-points, bands at 1 k-point): 1.7 min on 32 vCPUs (AMD EPYC)."]}}